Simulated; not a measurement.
{"material": "amorphous SiO₂/largely crystalline HfO₂ with an oxide layer of 50% W and 50% Yb, at 10.9×10¹⁴ cations/cm²", "family": "thinner and thicker dipole layers between amorphous silica and largely crystalline hafnia", "design": {"dopant": "Yb", "codopant": "W", "share": 50, "cations": 12}, "added_cations_1e14_per_cm2": {"W": 5.44, "Yb": 5.44}, "method": "Learned potentials made this structure. NEP89 quenched the two films, and PET-MAD relaxed them, and then, with every mass set to 25 u, melted the middle of the stack at 5000 K, held it at 3200 K for 4.5 ps, cooled it to 1400 K in 9 ps and then to 100 K, and relaxed it. r²SCAN in VASP at 420 eV (PAW, Γ point, dipole correction) then relaxed it for up to 12 steps, towards 0.12 eV/Å. Atoms tagged 0 stayed where the potentials put them, and those tagged 2 moved as one body. A threshold shift is the vacuum step of a blank, which is the same stack with a layer of HfO₂, less this stack's. The learned potential is poor for open 4f shells, so it melted Lu in place of Yb, and only the DFT relaxation tells the two apart. There Yb is trivalent, with its 4f electrons held in the core, so their levels are left out of the gap. Our DFT code has no PAW file of Eu, Gd or Yb with 4f in the core, so VASP calculated these cells. The undoped ones are our DFT code's. The blank's layer has as many cations as this one. What HSE06 adds to the blank is taken from a blank with eight. No cell was tested for whether bonds still join the silica to the hafnia.", "check_against_measurements": "At this dose the method failed its check. With La, Al and Y, mean shifts from the blank were 0.37 V off, where predicting no shift gives 0.29, though the three came out in the measured order. From the stack with no layer, which wasn't the check's zero, they were 0.20 V off. The measured values were interpolated or scaled from other doses, and the other elements and quantities are unchecked at this one. No measured shift was compared for W. No measured shift was compared for Yb.", "limits": "There is no silicon channel, gate metal or fixed charge, and the layer was put at the interface by hand. The potentials have no explicit long-range electrostatics. PET-MAD's energies favour large dipoles more than r²SCAN's do, so it probably exaggerates differences between layers. The slab's free faces can set its gap. The melt's height is fixed by an assumed volume for each oxide, which the added thickness mostly repeats.", "note": "This is one small glass. Its step scatters from glass to glass by 0.6 to 1.2 V, depending on the layer, so only the mean of many is a prediction. A state's shares are of its weight inside VASP's PAW spheres, and another division would give other shares.", "zero_of_the_shifts": "The blank only adds HfO₂ to HfO₂, which should shift nothing, yet its vacuum step lies 0.41 ± 0.05 V from that of the stack with no layer, for an unknown cause. So the zero of these shifts is unsure by about that much, and those from the blank were mostly more negative than the measured ones. This layer's mean shift is negative from the blank and positive from the stack with no layer, so the calculation doesn't show which way it moves a threshold.", "threshold_shift_of_all_cells_V": {"mean": -0.281, "standard_error": 0.092, "cells": 128, "mean_from_the_stack_with_no_layer": 0.129}, "r2SCAN": {"vacuum_step_hafnia_less_silica_eV": -1.914, "slab_gap_eV": 3.019, "highest_filled_state_shares": {"Si": 0.0, "O": 0.95, "Hf": 0.02, "W": 0.01, "Yb": 0.02}, "lowest_empty_state_shares": {"Si": 0.0, "O": 0.19, "Hf": 0.07, "W": 0.73, "Yb": 0.01}, "threshold_shift_V": -0.336, "largest_force_left_eV_per_angstrom": 0.329, "dopants": {"W": {"effective_coordination_number": 4.76, "oxygen_bond_angstrom": 1.859, "share_of_its_oxygens_on_Si": 0.1, "share_of_its_oxygens_on_Hf": 0.52}, "Yb": {"effective_coordination_number": 5.25, "oxygen_bond_angstrom": 2.204, "share_of_its_oxygens_on_Si": 0.41, "share_of_its_oxygens_on_Hf": 0.26}}, "Si_O_Si_bridges": 43, "oxygens_on_one_Si": 10, "O_O_bonds": 0}, "structure_from_the_learned_potentials": {"cell_angstrom": [10.5, 10.5, 32.0], "elements": "Si O O O O Si Si O O O Si O Si O O Si Si O Si Si O O O O O O O Si O O Si O O O O O O O Si O Si Si O O Si O Si O O O O Si O O O O Si O O O Si O O Si O O Si O O Si Si Si O Hf Hf O O O O O O O O Hf O Hf O O O O O Hf O Hf O Hf O O O O O Hf Hf O O Hf Hf O O O O O Hf Hf O O O O Hf Hf O O O O Hf Hf O O O O Hf Hf O O Hf Hf O Hf Hf O O O Hf O O O O O O O O O O O O O W Yb O W O O O W O Yb O O W O O O W O O O W O O Yb Yb Yb Yb", "tags": "000001011011011100101010101100101100001101100101011011011110000110100100221222121111112221212121122121112212111222111122122112111222222112212211111111111111111111111111111111111111111", "positions_angstrom": [[2.89, 8.423, 6.047], [7.888, 6.806, 6.395], [8.286, 2.009, 7.374], [9.665, 8.575, 5.899], [4.387, 8.602, 5.472], [2.502, 1.267, 14.811], [6.776, 9.222, 8.929], [4.197, 3.449, 9.962], [0.333, 4.651, 13.116], [8.072, 8.752, 8.065], [4.323, 10.166, 13.244], [0.204, 4.956, 10.44], [1.938, 3.24, 7.114], [7.062, 10.383, 10.005], [6.184, 8.356, 12.606], [9.536, 6.004, 10.084], [1.843, 8.073, 8.588], [3.144, 2.26, 6.635], [0.695, 8.601, 10.954], [1.388, 6.0, 6.589], [6.173, 2.102, 10.788], [4.971, 0.527, 5.882], [1.31, 7.798, 12.275], [1.742, 9.541, 5.69], [8.58, 5.799, 11.367], [8.966, 5.626, 8.584], [10.068, 7.579, 10.328], [7.499, 5.493, 12.588], [0.643, 9.047, 8.047], [0.4, 2.81, 6.81], [0.516, 1.199, 10.361], [2.182, 4.626, 6.351], [4.021, 7.344, 11.413], [2.103, 2.785, 14.966], [7.006, 9.18, 5.637], [5.868, 2.868, 6.326], [1.496, 6.551, 8.12], [10.315, 5.756, 6.291], [2.979, 7.44, 12.654], [6.227, 7.97, 9.924], [8.16, 8.385, 6.47], [6.437, 0.611, 11.35], [7.358, 0.774, 12.623], [10.125, 0.452, 6.419], [8.85, 5.644, 6.96], [2.132, 1.464, 10.215], [0.329, 9.528, 6.509], [2.058, 8.477, 10.088], [4.987, 1.571, 8.386], [0.279, 10.178, 10.996], [2.874, 6.166, 13.577], [9.874, 1.693, 7.391], [10.457, 2.434, 11.304], [4.989, 10.462, 11.795], [2.157, 7.042, 5.612], [7.562, 4.02, 13.199], [5.667, 7.438, 11.386], [2.179, 3.766, 11.431], [3.37, 8.842, 13.425], [5.635, 9.435, 7.802], [4.702, 1.822, 6.793], [6.578, 3.609, 8.688], [3.113, 8.473, 7.664], [0.584, 3.939, 11.672], [3.48, 0.765, 16.058], [1.97, 3.516, 8.699], [2.661, 3.025, 10.081], [10.328, 1.296, 8.876], [8.047, 4.34, 6.496], [5.511, 2.682, 9.471], [7.188, 3.207, 7.218], [5.518, 9.542, 6.188], [3.404, 2.077, 24.701], [10.403, 0.607, 26.094], [7.024, 10.015, 19.019], [6.899, 2.076, 24.705], [5.148, 4.564, 26.47], [5.154, 7.005, 26.521], [5.038, 8.691, 22.702], [5.155, 9.814, 26.467], [6.973, 8.864, 20.965], [5.154, 0.801, 22.641], [8.633, 6.012, 19.498], [3.438, 10.144, 22.414], [1.543, 6.013, 22.94], [8.553, 7.496, 20.825], [10.4, 4.604, 24.513], [10.398, 7.328, 24.708], [10.408, 9.856, 24.509], [3.061, 8.842, 20.752], [1.656, 9.811, 26.464], [3.276, 9.873, 18.86], [3.4, 4.605, 24.515], [3.322, 4.599, 22.429], [10.401, 2.079, 24.707], [5.06, 7.719, 20.782], [1.668, 8.713, 22.885], [3.401, 7.326, 24.711], [8.649, 4.564, 26.469], [1.798, 0.798, 18.906], [6.905, 7.324, 24.702], [1.642, 1.829, 20.619], [6.902, 10.24, 22.46], [1.652, 3.54, 22.933], [1.655, 1.752, 26.517], [3.404, 0.606, 26.092], [5.012, 2.311, 21.05], [8.647, 7.008, 26.528], [8.641, 0.822, 22.388], [8.491, 0.895, 18.772], [4.15, 6.992, 19.02], [3.407, 9.85, 24.51], [6.902, 5.858, 26.097], [8.65, 3.194, 24.996], [4.976, 3.474, 22.714], [6.729, 1.039, 20.627], [6.576, 9.78, 17.001], [10.495, 8.304, 20.954], [6.9, 0.609, 26.096], [8.651, 8.444, 24.993], [10.379, 2.747, 18.928], [1.649, 4.56, 26.469], [8.655, 9.817, 26.461], [6.542, 6.315, 20.703], [8.754, 1.882, 20.531], [1.65, 8.442, 24.993], [10.385, 0.52, 20.605], [3.601, 0.831, 20.64], [0.882, 5.499, 20.672], [5.149, 1.757, 26.523], [5.15, 3.196, 24.995], [5.154, 8.442, 24.994], [1.645, 7.003, 26.523], [6.902, 9.854, 24.512], [10.396, 5.856, 26.099], [1.781, 7.313, 21.385], [1.66, 0.717, 22.35], [1.652, 3.194, 24.993], [3.398, 5.856, 26.1], [3.669, 6.37, 21.553], [8.649, 1.757, 26.523], [6.902, 4.602, 24.514], [10.372, 9.935, 22.372], [10.257, 9.653, 16.477], [9.196, 2.169, 16.216], [9.225, 5.809, 22.244], [6.222, 1.895, 15.758], [8.028, 4.12, 17.843], [3.865, 8.681, 17.022], [5.604, 3.83, 19.781], [10.302, 3.115, 21.483], [3.115, 3.293, 20.834], [5.807, 7.293, 15.898], [5.172, 9.241, 19.427], [1.635, 8.786, 18.254], [9.866, 1.362, 13.86], [9.848, 10.314, 14.731], [1.741, 8.603, 16.106], [4.88, 0.84, 18.106], [5.34, 0.509, 16.364], [9.822, 8.915, 13.629], [6.071, 5.81, 18.02], [3.397, 0.98, 13.481], [0.192, 4.799, 22.198], [8.04, 6.582, 13.738], [1.892, 4.9, 14.989], [3.384, 5.886, 16.496], [5.318, 10.052, 14.584], [4.626, 6.903, 17.223], [8.68, 8.723, 22.81], [8.076, 10.312, 15.015], [8.591, 8.742, 19.121], [9.624, 3.384, 17.411], [1.404, 0.027, 14.877], [0.814, 6.908, 15.237], [0.218, 4.5, 16.606], [7.048, 4.966, 19.384], [6.129, 5.921, 11.823], [7.927, 3.67, 20.454], [7.837, 2.147, 14.089], [10.204, 6.731, 13.509], [6.96, 8.422, 14.485], [10.364, 9.977, 18.632]]}, "structure_after_r2SCAN": {"cell_angstrom": [10.5, 10.5, 32.0], "elements": "Si O O O O Si Si O O O Si O Si O O Si Si O Si Si O O O O O O O Si O O Si O O O O O O O Si O Si Si O O Si O Si O O O O Si O O O O Si O O O Si O O Si O O Si O O Si Si Si O Hf Hf O O O O O O O O Hf O Hf O O O O O Hf O Hf O Hf O O O O O Hf Hf O O Hf Hf O O O O O Hf Hf O O O O Hf Hf O O O O Hf Hf O O O O Hf Hf O O Hf Hf O Hf Hf O O O Hf O O O O O O O O O O O O O W Yb O W O O O W O Yb O O W O O O W O O O W O O Yb Yb Yb Yb", "tags": "000001011011011100101010101100101100001101100101011011011110000110100100221222121111112221212121122121112212111222111122122112111222222112212211111111111111111111111111111111111111111", "positions_angstrom": [[2.89, 8.423, 6.047], [7.888, 6.806, 6.395], [8.286, 2.009, 7.374], [9.665, 8.575, 5.899], [4.387, 8.602, 5.472], [2.423, 1.234, 14.725], [6.776, 9.222, 8.929], [4.198, 3.433, 9.984], [0.253, 4.605, 13.068], [8.072, 8.752, 8.065], [4.246, 10.153, 13.104], [0.21, 5.023, 10.435], [1.938, 3.24, 7.114], [7.075, 10.376, 9.992], [6.083, 8.36, 12.492], [9.513, 6.031, 10.066], [1.843, 8.073, 8.588], [3.144, 2.26, 6.635], [0.643, 8.636, 10.924], [1.388, 6.0, 6.589], [6.208, 2.104, 10.777], [4.971, 0.527, 5.882], [1.236, 7.806, 12.236], [1.742, 9.541, 5.69], [8.563, 5.824, 11.36], [8.966, 5.626, 8.584], [10.006, 7.612, 10.32], [7.398, 5.486, 12.512], [0.643, 9.047, 8.047], [0.4, 2.81, 6.81], [0.501, 1.21, 10.348], [2.182, 4.626, 6.351], [3.949, 7.309, 11.278], [1.946, 2.73, 14.826], [7.006, 9.18, 5.637], [5.868, 2.868, 6.326], [1.496, 6.551, 8.12], [10.315, 5.756, 6.291], [2.916, 7.415, 12.531], [6.211, 7.948, 9.86], [8.16, 8.385, 6.47], [6.401, 0.59, 11.304], [7.315, 0.665, 12.594], [10.125, 0.452, 6.419], [8.85, 5.644, 6.96], [2.12, 1.463, 10.222], [0.329, 9.528, 6.509], [2.019, 8.515, 10.082], [4.987, 1.571, 8.386], [0.237, 10.206, 10.996], [2.82, 6.129, 13.433], [9.874, 1.693, 7.391], [10.404, 2.47, 11.233], [4.91, 10.494, 11.663], [2.157, 7.042, 5.612], [7.518, 4.0, 13.077], [5.593, 7.415, 11.284], [2.15, 3.77, 11.418], [3.326, 8.812, 13.29], [5.635, 9.435, 7.802], [4.702, 1.822, 6.793], [6.578, 3.609, 8.688], [3.113, 8.473, 7.664], [0.554, 3.944, 11.617], [3.514, 0.917, 15.961], [1.97, 3.516, 8.699], [2.659, 3.019, 10.08], [10.328, 1.296, 8.876], [8.047, 4.34, 6.496], [5.514, 2.683, 9.472], [7.188, 3.207, 7.218], [5.518, 9.542, 6.188], [3.189, 2.013, 24.271], [10.188, 0.543, 25.664], [6.811, 10.034, 18.697], [6.684, 2.013, 24.276], [4.933, 4.5, 26.041], [4.939, 6.941, 26.092], [4.844, 8.627, 22.34], [4.94, 9.75, 26.037], [6.753, 8.798, 20.63], [4.908, 0.736, 22.222], [8.478, 5.947, 19.136], [3.234, 10.081, 22.008], [1.352, 5.979, 22.604], [8.326, 7.446, 20.465], [10.185, 4.541, 24.084], [10.183, 7.264, 24.279], [10.194, 9.792, 24.08], [2.884, 8.721, 20.422], [1.441, 9.747, 26.035], [3.056, 9.607, 18.536], [3.186, 4.541, 24.085], [3.072, 4.5, 21.99], [10.186, 2.015, 24.278], [4.884, 7.64, 20.435], [1.441, 8.634, 22.479], [3.187, 7.262, 24.281], [8.434, 4.5, 26.04], [1.612, 0.542, 18.469], [6.691, 7.26, 24.273], [1.518, 1.667, 20.121], [6.655, 10.185, 22.075], [1.428, 3.458, 22.501], [1.441, 1.688, 26.087], [3.189, 0.542, 25.662], [4.8, 2.251, 20.594], [8.432, 6.945, 26.099], [8.445, 0.68, 22.056], [8.378, 0.826, 18.506], [4.073, 6.965, 18.674], [3.193, 9.787, 24.08], [6.687, 5.794, 25.668], [8.435, 3.13, 24.566], [4.739, 3.399, 22.272], [6.571, 1.009, 20.339], [6.451, 9.705, 16.688], [10.3, 8.276, 20.512], [6.686, 0.545, 25.667], [8.436, 8.38, 24.564], [10.391, 2.711, 18.937], [1.434, 4.497, 26.04], [8.44, 9.753, 26.032], [6.367, 6.25, 20.296], [8.567, 1.792, 20.287], [1.436, 8.378, 24.564], [10.224, 0.491, 20.283], [3.416, 0.722, 20.172], [0.652, 5.354, 20.381], [4.934, 1.693, 26.094], [4.936, 3.132, 24.566], [4.94, 8.378, 24.565], [1.43, 6.939, 26.093], [6.687, 9.79, 24.083], [10.182, 5.793, 25.669], [1.564, 7.2, 21.006], [1.508, 0.64, 21.924], [1.437, 3.13, 24.564], [3.184, 5.792, 25.671], [3.453, 6.289, 21.152], [8.434, 1.693, 26.093], [6.688, 4.538, 24.085], [10.182, 9.854, 21.987], [10.161, 9.38, 16.3], [9.478, 2.012, 16.094], [8.974, 5.902, 21.899], [6.275, 1.981, 15.46], [7.99, 3.979, 17.481], [3.675, 8.656, 16.734], [5.416, 3.783, 19.395], [9.672, 3.145, 21.565], [2.903, 3.179, 20.402], [5.648, 7.322, 15.519], [4.984, 9.22, 19.117], [1.458, 8.458, 18.103], [9.931, 1.273, 13.632], [9.833, 10.278, 14.616], [1.57, 8.334, 15.947], [5.224, 1.026, 17.943], [5.358, 0.639, 16.157], [9.602, 8.856, 13.531], [5.949, 5.708, 17.576], [3.252, 0.915, 13.366], [-0.118, 4.782, 21.958], [7.892, 6.582, 13.662], [1.762, 4.848, 14.78], [3.225, 5.89, 16.191], [5.279, 10.11, 14.401], [4.545, 6.86, 16.87], [8.508, 8.629, 22.413], [8.091, 10.482, 14.982], [8.321, 8.653, 18.782], [9.665, 3.266, 17.32], [1.366, -0.037, 14.917], [0.604, 6.722, 15.035], [0.284, 4.41, 16.595], [6.92, 4.878, 18.995], [6.058, 5.893, 11.702], [7.748, 3.58, 20.034], [7.93, 2.131, 13.922], [10.022, 6.687, 13.298], [6.963, 8.55, 14.311], [10.175, 9.7, 18.435]]}, "run_times": ["melt and quench of 2 cells with the learned potential PET-MAD, 64 runs (183 atoms): 2,363 to 5,221 s each on 4 vCPUs (AMD EPYC, Intel Xeon).", "r²SCAN relaxation in VASP, 128 runs (183 atoms): 1,918 to 6,652 s each on 16 vCPUs (AMD EPYC, Intel Xeon).", "HSE06 single point in VASP, 4 runs (183 atoms): 1,917 to 3,871 s each on 16 vCPUs (AMD EPYC)."]}